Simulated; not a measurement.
{"formula": "Rb2LiRuBr6", "space_group": "C2/m", "property": "effective masses", "method": {"name": "r²SCAN+rVV10 without spin–orbit coupling or phonons, as the bare bands' conductivity masses, averaged over each edge's carriers at 300 K", "program": "The DFT code and BoltzTraP2 26.3.1"}, "notes": ["A carrier's mass is the harmonic mean over directions.", "The distance to the next band is the least at one k-point, among the states within 0.1 eV of the edge.", "The moments are held in their order, which a real crystal may have lost at 300 K. Another order, even of nearly the same energy, can halve or double a heavy mass.", "Values are capped at 50 mₑ. A heavier mass is only rough, and the interpolation's noise can make it far too light.", "The remaining notes are on the crystal's structure and ground state.", "Without a U, the gap in r²SCAN+rVV10 of a compound with moments on an open d shell can be several times too narrow.", "r²SCAN+rVV10 can choose the wrong magnetic order, or give one to a crystal that really has none."], "caution": "Some of these results are doubtful; see the notes after them.", "structure": {"cell": {"a": 12.604, "b": 7.296, "c": 6.281, "beta": 92.73}, "sites": [["Rb", "4i", 0.3302, 0, 0.2669], ["Li", "2a", 0, 0, 0], ["Ru", "2c", 0, 0, 0.5], ["Br", "4i", 0.1641, 0, 0.749], ["Br", "8j", 0.0804, 0.2454, 0.2755]], "relaxed_in": "r²SCAN+rVV10", "starting_structure": "a calculated one, made by putting other elements into a structure from the Materials Project or the Crystallography Open Database and relaxing it with the learned potential PET-OMat"}, "values": {"electron_mass_mₑ": 7.3, "electron_masses_by_direction_mₑ": {"along b": 2.5, "at 11° from a": "over 50", "at 11° from the normal to the ab plane": "over 50"}, "electron_density_of_states_mass_mₑ": 9.2, "effective_density_of_conduction_states_at_300_K_per_cm3": 7e+20, "distance_to_the_next_conduction_band_of_its_spin_eV": 0.96, "hole_mass_mₑ": 4.9, "hole_masses_by_direction_mₑ": {"along b": 3.5, "at 2° from the normal to the ab plane": 4.6, "at 2° from a": 9.7}, "hole_density_of_states_mass_mₑ": 5.6, "effective_density_of_valence_states_at_300_K_per_cm3": 3.4e+20, "distance_to_the_next_valence_band_of_its_spin_eV": 0.01}, "ground_state": {"method": "r²SCAN+rVV10", "program": "dft", "energy_above_hull_meV_per_atom": 1, "magnetic_order": "antiferromagnetic", "kind_of_order_is_decided_in_this_method": false}, "notes_on_the_results": {"notes": ["Electrons: 2.52 mₑ along b, 100 at 11° from a and 400 at 11° from the normal to the ab plane, with a harmonic mean of 7.33. Their density-of-states mass, with all bands and valleys, is 9.17 mₑ. At the edge's own wavevector, the next band of its spin lies 0.99 eV higher. Among the states within 0.1 eV of the edge, that vertical distance falls to about 0.96 eV.", "The gap of these bands, 0.56 eV, is well under HSE06's, 1.95, so their edges may be other states than the real ones, or have other shapes.", "The magnetic cell is twice as large as the crystal's primitive cell. That folds the bands, so the next band can be the same one, brought from another wavevector.", "The remaining notes are on the crystal's structure and ground state.", "The crystal's relaxation began in space group P-3m1 with 10 atoms in the primitive cell, and didn't keep that symmetry.", "The magnetic order is undecided, since the lowest states are too close to rank with confidence.", "The ground state leaves out spin–orbit coupling, which is strong on Ru, and can change or remove the moments, and with them the order and any gap."], "on_the_method": {"known_error": "We have no test on magnets or on bands as narrow as its electrons' and holes', whose masses depend strongly on the functional, and whose real carriers often hop as small polarons."}}, "run_times": {"this_property": ["r²SCAN+rVV10 single point with band energies, 6 runs (20 atoms, 108 k-points, spin-polarised): from 21 s (bands at 1 k-point) to 2.1 min (bands at 320 k-points) on 16 vCPUs, summing to 6.9 min.", "BoltzTraP2, band interpolation and Boltzmann transport (20 atoms, 10 bands, 436 irreducible k-points): 4 s on 4 vCPUs (Intel Xeon).", "Together these used 1.8 vCPU-hours."]}}